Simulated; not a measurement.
{"material": "amorphous In₀.₇Ti₀.₃O₁.₆₅ on 4H-SiC", "family": "amorphous insulators on GaN and silicon carbide", "design": {"channel": "4H-SiC", "host": "In", "guest": "Ti", "share": 0.3, "nitrogen": 0}, "what": "one cell of amorphous In₀.₇Ti₀.₃O₁.₆₅", "formula": "In30Ti13O71", "method": "Quenched from the melt with the learned potential PET-MAD, which also gave the vibrations, and relaxed with its cell in r²SCAN (our DFT code). The gap with vibrations is from one snapshot, so its difference from the gap at rest is noisy. A gap is at Γ. It passes over one filled level for every 20 anions, and up to as many empty ones that are spread over fewer than ten atoms. The optical permittivity is from r²SCAN in VASP.", "check_against_measurements": {"summary": "Barriers for holes were compared with 18 photoemission values from three groups, mostly of simple oxides on GaN. A change of insulator within one group's values was 0.63 eV off, against 1.03 eV for predicting no change, but among the metal oxides alone it was hardly better than predicting no change. Barriers for electrons failed the same check (1.6 eV off, no better than no change), and oxynitrides, the interface's own dipole and the other properties are unchecked.", "properties": {"barrier for holes": {"bar": "missed, with an error in a change of 0.63 eV, where 0.5 was allowed and predicting no change gives 1.03", "least_change_taken_as_resolved": "0.65 eV"}}, "failed": {"barrier for electrons": "an error in a change of 1.63 eV, against a bar of 0.50 and 1.60 for predicting no change"}}, "known_limit": "Against 12 measured cases on GaN and SiC, ten of this method's conduction edges were within about 0.8 eV, as often high as low. MgO's was about 3 eV too low, and that of an oxide of Al and Ti 1.5 eV too high. So a change in the barrier for electrons between insulators was no better than predicting none.", "caveats": ["By our own rule, a cell is partly crystallised if its cations' strongest Bragg peak is over half a perfect crystal's. Glassy ones have 0.15 to 0.4 of it, and some lie between.", "The hybrid's gaps of these glasses can miss those of real films by about 2 eV either way. Silica's is 9.9 eV against a measured 8.9 (Afanas'ev and Stesmans, 2000), and MgO's barriers on GaN are 2.3 eV for holes and 0.1 for electrons, against a measured 1.2 and 2.8 (Supardan and colleagues, 2019)."], "quench_ps": 14.1, "partly_crystallised": false, "density_g_cm3": 5.519, "optical_permittivity_zz": 4.215, "gap_ev": {"r2scan": 2.37, "hse06": 3.381, "dielectric_dependent_pbe0": 3.997, "dielectric_dependent_pbe0_with_vibrations": 3.794}, "cations": {"In": {"anions_around": 5.5, "median_bond_angstrom": 2.149}, "Ti": {"anions_around": 4.923, "median_bond_angstrom": 1.877}}, "largest_force_left_ev_angstrom": 0.066, "structure_from_learned_potential": {"lattice_angstrom": [[11.614, 0.0, 0.0], [0.0, 11.614, 0.0], [0.0, 0.0, 11.614]], "sites_fractional": [["O", 0.3971, 0.1927, 0.6155], ["O", 0.7881, 0.4141, 0.2316], ["O", 0.3065, 0.2018, 0.1779], ["O", 0.8131, 0.2213, 0.093], ["In", 0.1805, 0.3312, 0.8216], ["In", 0.8916, 0.9005, 0.6019], ["In", 0.5868, 0.5617, 0.5539], ["In", 0.8125, 0.2155, 0.2719], ["O", 0.5573, 0.3838, 0.4684], ["O", 0.1492, 0.6407, 0.5844], ["O", 0.4709, 0.8933, 0.9788], ["In", 0.9591, 0.1858, 0.9931], ["O", 0.4222, 0.5548, 0.6158], ["O", 0.5844, 0.7049, 0.7929], ["O", 0.9321, 0.2679, 0.6174], ["Ti", 0.232, 0.1616, 0.0517], ["In", 0.0441, 0.5558, 0.1953], ["O", 0.9663, 0.6853, 0.803], ["O", 0.2025, 0.8279, 0.4665], ["In", 0.1109, 0.8851, 0.0691], ["O", 0.3879, 0.622, 0.3743], ["In", 0.9804, 0.5389, 0.9112], ["O", 0.1344, 0.6605, 0.31], ["In", 0.3298, 0.4767, 0.2917], ["O", 0.0943, 0.1811, 0.8765], ["O", 0.4904, 0.9512, 0.7235], ["In", 0.544, 0.6636, 0.2828], ["O", 0.7688, 0.2747, 0.8033], ["O", 0.5278, 0.4707, 0.2544], ["O", 0.8859, 0.0707, 0.7889], ["O", 0.9243, 0.492, 0.5092], ["O", 0.9827, 0.9951, 0.9786], ["O", 0.9007, 0.6391, 0.274], ["In", 0.1417, 0.2594, 0.2847], ["O", 0.264, 0.7843, 0.1213], ["O", 0.8487, 0.0619, 0.5493], ["O", 0.2495, 0.0051, 0.0475], ["O", 0.7652, 0.7738, 0.9658], ["O", 0.1075, 0.9167, 0.296], ["In", 0.5503, 0.2872, 0.6204], ["Ti", 0.2214, 0.9799, 0.3956], ["In", 0.5371, 0.4799, 0.0749], ["O", 0.6704, 0.5765, 0.3903], ["Ti", 0.8425, 0.7183, 0.1367], ["O", 0.6187, 0.262, 0.2507], ["O", 0.4918, 0.7693, 0.5212], ["O", 0.3452, 0.9909, 0.3025], ["O", 0.3406, 0.3113, 0.3682], ["In", 0.6664, 0.9563, 0.1931], ["O", 0.1016, 0.3573, 0.4666], ["Ti", 0.6475, 0.3961, 0.3409], ["In", 0.8169, 0.9427, 0.9089], ["Ti", 0.7012, 0.0666, 0.4772], ["O", 0.6764, 0.1629, 0.6127], ["O", 0.9721, 0.7899, 0.1136], ["O", 0.4884, 0.3024, 0.0448], ["O", 0.1234, 0.5934, 0.0286], ["In", 0.4521, 0.1823, 0.2899], ["In", 0.4841, 0.9207, 0.4229], ["O", 0.69, 0.3861, 0.0058], ["Ti", 0.3794, 0.0413, 0.6624], ["In", 0.7843, 0.6833, 0.7815], ["O", 0.9702, 0.2498, 0.3361], ["In", 0.8354, 0.636, 0.4453], ["O", 0.2321, 0.3665, 0.657], ["O", 0.5334, 0.4824, 0.8903], ["O", 0.058, 0.4525, 0.7809], ["Ti", 0.6845, 0.4079, 0.8265], ["O", 0.6664, 0.9201, 0.5082], ["O", 0.3036, 0.2344, 0.9263], ["O", 0.2666, 0.022, 0.7672], ["In", 0.4135, 0.5879, 0.7881], ["In", 0.3226, 0.6914, 0.5356], ["O", 0.0909, 0.1857, 0.1201], ["O", 0.3388, 0.9787, 0.5265], ["In", 0.0919, 0.4771, 0.6059], ["O", 0.1631, 0.4289, 0.2325], ["O", 0.5296, 0.273, 0.8026], ["O", 0.3071, 0.7455, 0.7212], ["O", 0.6392, 0.439, 0.6784], ["In", 0.0844, 0.012, 0.8157], ["In", 0.6294, 0.1905, 0.0618], ["Ti", 0.8251, 0.1773, 0.6886], ["In", 0.6048, 0.8268, 0.6555], ["In", 0.2569, 0.265, 0.5206], ["In", 0.3922, 0.9253, 0.1383], ["O", 0.3175, 0.4498, 0.8667], ["O", 0.5406, 0.0944, 0.4244], ["O", 0.7953, 0.5167, 0.8433], ["Ti", 0.0797, 0.7804, 0.3803], ["In", 0.12, 0.7473, 0.7314], ["O", 0.7524, 0.0551, 0.3205], ["O", 0.7742, 0.3091, 0.4293], ["In", 0.5796, 0.7526, 0.9671], ["O", 0.1811, 0.1301, 0.4201], ["O", 0.3605, 0.5426, 0.1221], ["O", 0.1604, 0.848, 0.8904], ["O", 0.9614, 0.3712, 0.007], ["O", 0.5191, 0.8445, 0.2587], ["In", 0.3417, 0.8681, 0.854], ["Ti", 0.2737, 0.6456, 0.0467], ["O", 0.706, 0.0245, 0.0254], ["O", 0.8796, 0.5655, 0.0675], ["O", 0.9404, 0.7828, 0.4739], ["Ti", 0.4302, 0.3349, 0.8998], ["O", 0.7461, 0.8038, 0.2199], ["O", 0.5986, 0.6457, 0.1076], ["Ti", 0.8238, 0.4098, 0.0811], ["Ti", 0.9315, 0.3347, 0.4751], ["O", 0.5218, 0.0675, 0.1601], ["O", 0.3758, 0.6881, 0.9339], ["O", 0.7285, 0.6746, 0.5999], ["O", 0.051, 0.9057, 0.6769], ["O", 0.7739, 0.8644, 0.7381]]}, "structure_after_r2scan": {"lattice_angstrom": [[11.475, 0.114, 0.206], [0.114, 11.697, 0.077], [0.206, 0.077, 11.667]], "sites_fractional": [["O", 0.3964, 0.1975, 0.6149], ["O", 0.7898, 0.4106, 0.229], ["O", 0.3027, 0.1991, 0.189], ["O", 0.8177, 0.2234, 0.0915], ["In", 0.1764, 0.3407, 0.8162], ["In", 0.8897, 0.9093, 0.6023], ["In", 0.5995, 0.5497, 0.5545], ["In", 0.8212, 0.2082, 0.2695], ["O", 0.5598, 0.3845, 0.4703], ["O", 0.1435, 0.6527, 0.5699], ["O", 0.4629, 0.8949, 0.9793], ["In", 0.9624, 0.1946, 0.9814], ["O", 0.4331, 0.5507, 0.6218], ["O", 0.5844, 0.7023, 0.7971], ["O", 0.9254, 0.2746, 0.6144], ["Ti", 0.2346, 0.1623, 0.0609], ["In", 0.0516, 0.5601, 0.2086], ["O", 0.9639, 0.6983, 0.8107], ["O", 0.2456, 0.8204, 0.4626], ["In", 0.1048, 0.8845, 0.0483], ["O", 0.3978, 0.6174, 0.3762], ["In", 0.9834, 0.5493, 0.9149], ["O", 0.1294, 0.6638, 0.3242], ["In", 0.3398, 0.4759, 0.295], ["O", 0.0711, 0.1963, 0.8359], ["O", 0.4863, 0.9412, 0.7245], ["In", 0.5551, 0.6653, 0.2805], ["O", 0.7701, 0.2629, 0.8086], ["O", 0.5337, 0.4676, 0.2503], ["O", 0.8828, 0.0546, 0.7647], ["O", 0.9201, 0.4955, 0.5037], ["O", 0.9829, 0.0044, 0.9625], ["O", 0.8955, 0.6327, 0.264], ["In", 0.1483, 0.263, 0.2887], ["O", 0.2527, 0.7857, 0.121], ["O", 0.8569, 0.0712, 0.535], ["O", 0.2409, 0.0056, 0.0536], ["O", 0.7619, 0.7789, 0.9719], ["O", 0.0857, 0.9157, 0.361], ["In", 0.5496, 0.2874, 0.6229], ["Ti", 0.2127, 0.9819, 0.4151], ["In", 0.5355, 0.4786, 0.0714], ["O", 0.6749, 0.5738, 0.3878], ["Ti", 0.8373, 0.7197, 0.1311], ["O", 0.6207, 0.2556, 0.2543], ["O", 0.5008, 0.7715, 0.5183], ["O", 0.3315, 0.9914, 0.3064], ["O", 0.3472, 0.311, 0.3709], ["In", 0.6648, 0.9515, 0.1954], ["O", 0.0996, 0.3615, 0.4638], ["Ti", 0.65, 0.3904, 0.3372], ["In", 0.817, 0.9415, 0.9049], ["Ti", 0.706, 0.0591, 0.4745], ["O", 0.6738, 0.1565, 0.6111], ["O", 0.9605, 0.8038, 0.1084], ["O", 0.4861, 0.298, 0.0459], ["O", 0.1186, 0.5988, 0.0362], ["In", 0.4523, 0.1751, 0.2961], ["In", 0.4641, 0.9148, 0.4212], ["O", 0.692, 0.3848, 0.0054], ["Ti", 0.383, 0.048, 0.6675], ["In", 0.7843, 0.6805, 0.7783], ["O", 0.9742, 0.2553, 0.3315], ["In", 0.8351, 0.6432, 0.4382], ["O", 0.2299, 0.3788, 0.6495], ["O", 0.5346, 0.4719, 0.8877], ["O", 0.0663, 0.4778, 0.7766], ["Ti", 0.6936, 0.4029, 0.8275], ["O", 0.6928, 0.9144, 0.5165], ["O", 0.2884, 0.2389, 0.9298], ["O", 0.2681, 0.0309, 0.7736], ["In", 0.4174, 0.5848, 0.7932], ["In", 0.338, 0.683, 0.5397], ["O", 0.0887, 0.1941, 0.1102], ["O", 0.3306, 0.9912, 0.5396], ["In", 0.0855, 0.4857, 0.5976], ["O", 0.1717, 0.4321, 0.2368], ["O", 0.5184, 0.2611, 0.8025], ["O", 0.3065, 0.7354, 0.721], ["O", 0.6479, 0.4268, 0.68], ["In", 0.082, 0.021, 0.7967], ["In", 0.6331, 0.1893, 0.0668], ["Ti", 0.8222, 0.1749, 0.6802], ["In", 0.6075, 0.8208, 0.6524], ["In", 0.2547, 0.2666, 0.5227], ["In", 0.3831, 0.9241, 0.1423], ["O", 0.3155, 0.4486, 0.8666], ["O", 0.5407, 0.0763, 0.4251], ["O", 0.8008, 0.5128, 0.8362], ["Ti", 0.0983, 0.7662, 0.4273], ["In", 0.1193, 0.7496, 0.7289], ["O", 0.7563, 0.0493, 0.3148], ["O", 0.7753, 0.3059, 0.4251], ["In", 0.5772, 0.7568, 0.9686], ["O", 0.18, 0.1371, 0.4287], ["O", 0.3593, 0.5443, 0.1235], ["O", 0.1609, 0.851, 0.8787], ["O", 0.9657, 0.3791, 0.0012], ["O", 0.5092, 0.8425, 0.2563], ["In", 0.3455, 0.8649, 0.8467], ["Ti", 0.2713, 0.6481, 0.05], ["O", 0.7093, 0.0236, 0.0283], ["O", 0.8634, 0.5717, 0.0582], ["O", 0.9411, 0.7723, 0.4937], ["Ti", 0.4259, 0.33, 0.9034], ["O", 0.7319, 0.7899, 0.2285], ["O", 0.5943, 0.643, 0.1024], ["Ti", 0.8251, 0.4148, 0.0787], ["Ti", 0.9293, 0.3389, 0.4711], ["O", 0.5192, 0.0652, 0.1628], ["O", 0.3747, 0.689, 0.9348], ["O", 0.7276, 0.6686, 0.6011], ["O", 0.0604, 0.9086, 0.6606], ["O", 0.7716, 0.8595, 0.7402]]}, "run_times": ["r²SCAN and HSE06 on the channel's crystal in our DFT code (8 atoms): 8 s on 16 vCPUs (Intel Xeon).", "melt, quench and vibrations of the glass with PET-MAD, 6 runs (114 atoms): 1,608 to 2,922 s each on 4 vCPUs (AMD EPYC, Intel Xeon).", "r²SCAN relaxation of the glass in our DFT code, 6 runs (114 atoms): 262 to 987 s each on 16 vCPUs (AMD EPYC, Intel Xeon).", "levels of the glass in our DFT code, once with HSE06 and twice with dielectric-dependent PBE0, 6 runs (114 atoms): 445 to 1,328 s each on 16 vCPUs (AMD EPYC, Intel Xeon).", "melt and quench of the insulator on the channel with PET-MAD, 10 runs (286 atoms): 1,519 to 1,803 s each on 16 vCPUs (AMD EPYC).", "r²SCAN relaxation of the stack in our DFT code, 10 runs (382 atoms): 221 to 742 s each on 16 vCPUs (AMD EPYC, Intel Xeon)."]}